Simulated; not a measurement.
{"formula": "Sc6RhO12", "space_group": "R-3", "property": "band gap", "method": {"name": "HSE06, without phonons or spin–orbit coupling", "program": "dft", "known_error": "In our one test on a magnet of a 4d or 5d metal HSE06's gap was about 2 eV wider than the measured one, and in 44 magnetic insulators of 3d metals it missed by 0.7 eV on average."}, "notes": ["Whether the gap is direct is judged in the zone of the magnetic cell, which is twice as large as the crystal's primitive cell and folds its bands.", "The remaining notes are on the crystal's structure and ground state.", "r²SCAN can choose the wrong magnetic order, or give one to a crystal that really has none."], "caution": "The crystal's structure or ground state is in some doubt; see the notes after the results.", "values": {"band_gap_eV": 1.42, "gap_type": "indirect", "least_direct_gap_eV": 1.47}, "structure": {"cell": {"a": 9.207, "c": 8.731}, "sites": [["Sc", "18f", 0.0357, 0.2512, 0.6404], ["Rh", "3a", 0, 0, 0], ["O", "18f", 0.026, 0.218, 0.3956], ["O", "18f", 0.029, 0.1891, 0.8816]], "relaxed_in": "r²SCAN", "starting_structure": "a calculated one from the Alexandria database"}, "ground_state": {"method": "r²SCAN", "program": "dft", "energy_above_hull_meV_per_atom": 68, "band_gap_eV": 0.68, "magnetic_order": "antiferromagnetic"}, "notes_on_the_results": {"notes": ["The remaining notes are on the crystal's structure and ground state.", "The ground state leaves out spin–orbit coupling, which is strong on Rh, and can change or remove the moments, and with them the order and any gap."]}, "run_times": {"this_property": ["HSE06 single point with band energies (38 atoms, 18 k-points, bands at 8 k-points, spin-polarised): 2.3 min on 16 vCPUs (AMD EPYC)."]}}